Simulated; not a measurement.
{"formula": "Ti2Co2Ag", "space_group": "P4/mbm", "property": "magnetic ground state among collinear orders", "method": {"name": "r²SCAN", "program": "dft", "known_error": "On metals of V to Ni other than oxides and halides in our tests, it told rightly whether a magnet has a net moment or is an antiferromagnet in 82 of 96, made strong magnets' net moments 14% too large on average, and gave moments to 13 of 22 that have no magnetic order. Its competing phases and elements may have used any of our builds. Put on one zero, their energies agreed within 0.13 meV per atom in nine of ten, but about one magnetic run in fifty ended in another state."}, "notes": ["The moments are spins alone, and a site's is that within a sphere whose radius is about 0.4 of its atom's shortest bond.", "r²SCAN puts the magnetic metals Cr, Fe and Co too low in energy beside many of their compounds, so one that has been made can seem unstable, most of all where that element is among its competing phases.", "Plain r²SCAN's moments in the antiferromagnetic metals that we tested were about right where the measured ones are large, but 1 to 2 μB too high where those are about 2 μB or less. Plain r²SCAN also gives moments, small or large, to many metals that have no magnetic order."], "caution": "Some of these results are doubtful; see the notes after them.", "values": {"magnetic_order": "antiferromagnetic", "kind_of_order_is_decided_in_this_method": true, "net_moment_μB_per_formula_unit": 0.0, "site_moments_μB": {"Ti": [0.08, -0.08], "Co": [0.65, -0.65]}, "list_of_orders": [{"order": "the ground state's order (spins opposed in none of the Co–Co pairs at 2.87 Å and all at 3.82 Å)", "energy_meV_per_magnetic_atom": -8.1}, {"order": "spins opposed in all of the Co–Co pairs at 2.87 Å and none at 3.82 Å", "energy_meV_per_magnetic_atom": -5.7}, {"order": "Co opposed to Ti (spins opposed in all of the Co–Ti pairs at 2.49 Å, none of the Co–Co pairs at 2.87 Å and none at 3.82 Å) (0.4 μB on Co)", "energy_meV_per_magnetic_atom": 0}]}, "structure": {"cell": {"a": 6.944, "c": 2.876}, "sites": [["Ti", "4g", 0.1593, 0.6593, 0], ["Co", "4h", 0.3658, 0.8658, 0.5], ["Ag", "2b", 0, 0, 0.5]], "relaxed_in": "r²SCAN", "starting_structure": "a calculated one from the Alexandria database"}, "ground_state": {"method": "r²SCAN", "program": "dft", "energy_above_hull_meV_per_atom": 194}, "notes_on_the_results": {"notes": ["By their coarse meshes of k-points, the list's energies can be several meV off.", "Spins are parallel out to 2.88 Å, and opposed in all of the Co–Co pairs at 3.83 Å and in none at 3.90 Å. The spins form (100) layers 1.6 to 1.9 Å apart, two up and two down. DFT often gives a metal weak moments that the real one lacks, so this one's may not be real.", "This is the lowest state found from 47 collinear starts. The list's distances and energies, per Co, are from rougher runs with fewer k-points, on the structure relaxed from parallel spins. With the two compared states relaxed and with the full k-points, this state lies 8.3 meV per Co below the state that parallel spins led to. Some spins of a parallel start turned over by themselves, so there is no relaxed parallel state to compare with. The list leaves out the state without moments, which lies at +1.0."]}}